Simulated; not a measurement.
{"material": "amorphous AlErO₃ on monolayer MoTe₂", "family": "amorphous insulators on monolayer channels", "design": {"channel": "MoTe2", "host": "Al", "guest": "Er", "share": 0.5, "nitrogen": 0}, "what": "one cell of amorphous AlErO₃", "formula": "Al22Er22O66", "method": "Quenched from the melt with the learned potential PET-MAD, which also gave the vibrations, and relaxed with its cell in r²SCAN (our DFT code). The gap with vibrations is from one snapshot, so its difference from the gap at rest is noisy. A gap is at Γ. It passes over one filled level for every 20 anions, and up to as many empty ones that are spread over fewer than ten atoms. The optical permittivity is from r²SCAN in VASP.", "check_against_measurements": {"summary": "This method failed its check, against 20 barriers for holes by photoemission on MoS₂ and WS₂ of one or more layers. A change of insulator was 1.31 eV off (root mean square), where 0.5 was allowed and predicting no change gives 1.28. The values were 1.0 eV off, and the worst, one each of TiO₂ and ZnO, 2.5 eV. Three changes of channel on silica were 0.95 eV off, against 0.57. Six conduction edges by internal photoemission were from 0.4 eV too low to 1.4 eV too high. These figures are from before hydrogen was tethered to the anions in the melt. The channel's gap, which the barrier for electrons subtracts, is unchecked, as are the density, the permittivity and the bonds.", "properties": {}}, "known_limit": "Where our DFT code holds a lanthanide's 4f shell in the core, it uses pslibrary's PAW files with an added f projector. That projector was set by agreement with VASP, so a repeat in VASP isn't wholly independent.", "caveats": ["The learned potential treated Er as Y. DFT has Er with its 4f shell in the core, so the edges leave out any 4f levels.", "By our own rule, a cell is partly crystallised if its cations' strongest Bragg peak is over half a perfect crystal's. Glassy ones have 0.15 to 0.4 of it, and some lie between.", "The hybrid's gaps of these glasses can miss those of real films by about 2 eV either way. Silica's is 9.9 eV against a measured 8.9 (Afanas'ev and Stesmans, 2000)."], "quench_ps": 14.1, "partly_crystallised": false, "density_g_cm3": 6.279, "optical_permittivity_zz": 3.278, "gap_ev": {"r2scan": 4.276, "hse06": 5.286, "dielectric_dependent_pbe0": 6.542, "dielectric_dependent_pbe0_with_vibrations": 5.996}, "cations": {"Al": {"anions_around": 4.318, "median_bond_angstrom": 1.773}, "Er": {"anions_around": 6.818, "median_bond_angstrom": 2.285}}, "largest_force_left_ev_angstrom": 0.019, "structure_from_learned_potential": {"lattice_angstrom": [[11.38, 0.0, 0.0], [0.0, 11.38, 0.0], [0.0, 0.0, 11.38]], "sites_fractional": [["Al", 0.304, 0.041, 0.8195], ["O", 0.4484, 0.3222, 0.9843], ["O", 0.4686, 0.4268, 0.7021], ["Er", 0.6213, 0.6488, 0.9498], ["O", 0.1593, 0.3242, 0.0206], ["Er", 0.7163, 0.9282, 0.9154], ["O", 0.5719, 0.829, 0.9831], ["O", 0.1245, 0.04, 0.0173], ["Er", 0.174, 0.0573, 0.5567], ["O", 0.9318, 0.2934, 0.2603], ["O", 0.6491, 0.7642, 0.3765], ["O", 0.3621, 0.926, 0.898], ["O", 0.4534, 0.6195, 0.313], ["Er", 0.0957, 0.3673, 0.2089], ["O", 0.2879, 0.4485, 0.2188], ["Al", 0.8724, 0.5339, 0.8112], ["Er", 0.4927, 0.2321, 0.1598], ["Er", 0.275, 0.6595, 0.2177], ["Er", 0.4032, 0.2861, 0.8056], ["O", 0.8428, 0.5992, 0.6754], ["Er", 0.4015, 0.4082, 0.3835], ["O", 0.5724, 0.0732, 0.453], ["O", 0.9125, 0.3828, 0.856], ["Er", 0.5688, 0.021, 0.6369], ["O", 0.1312, 0.0105, 0.3784], ["Al", 0.9797, 0.0574, 0.9695], ["O", 0.9653, 0.7239, 0.0545], ["Al", 0.7436, 0.1646, 0.0309], ["O", 0.2492, 0.1788, 0.8718], ["Er", 0.4561, 0.9569, 0.0662], ["O", 0.0416, 0.6408, 0.4501], ["O", 0.3164, 0.8249, 0.114], ["Er", 0.8574, 0.4586, 0.5404], ["Al", 0.8444, 0.4123, 0.9947], ["Er", 0.2093, 0.976, 0.1995], ["O", 0.9129, 0.9139, 0.9718], ["Al", 0.5317, 0.681, 0.4346], ["Al", 0.9118, 0.8443, 0.1363], ["O", 0.1758, 0.2378, 0.6242], ["O", 0.0745, 0.4006, 0.4422], ["O", 0.7628, 0.3237, 0.4467], ["O", 0.545, 0.4124, 0.2367], ["Al", 0.6523, 0.2161, 0.4475], ["O", 0.4745, 0.6546, 0.8248], ["O", 0.4279, 0.7582, 0.5236], ["Er", 0.0945, 0.2959, 0.8065], ["Al", 0.3074, 0.8409, 0.4719], ["O", 0.9923, 0.1466, 0.4939], ["O", 0.6521, 0.2, 0.286], ["O", 0.8794, 0.1094, 0.082], ["Al", 0.5318, 0.5593, 0.1923], ["Al", 0.9642, 0.6061, 0.3198], ["O", 0.1942, 0.9761, 0.7342], ["Al", 0.1347, 0.5293, 0.5133], ["O", 0.956, 0.4653, 0.0845], ["O", 0.9537, 0.3234, 0.6445], ["Al", 0.0441, 0.5927, 0.0591], ["O", 0.0905, 0.5238, 0.6598], ["O", 0.4471, 0.5972, 0.0671], ["O", 0.7651, 0.5258, 0.9245], ["O", 0.0035, 0.8107, 0.7669], ["Er", 0.762, 0.3737, 0.2623], ["Al", 0.8659, 0.0545, 0.5121], ["O", 0.7174, 0.3898, 0.6734], ["O", 0.2367, 0.8021, 0.3399], ["O", 0.723, 0.1264, 0.8808], ["Er", 0.0388, 0.8407, 0.4022], ["O", 0.0215, 0.919, 0.2103], ["Er", 0.3426, 0.74, 0.9357], ["Al", 0.2065, 0.1735, 0.039], ["O", 0.3437, 0.1132, 0.089], ["O", 0.5374, 0.3082, 0.5049], ["O", 0.176, 0.8374, 0.5594], ["O", 0.464, 0.9918, 0.2606], ["O", 0.8943, 0.7403, 0.2814], ["Al", 0.1423, 0.5729, 0.7941], ["O", 0.5564, 0.5568, 0.5286], ["Al", 0.9439, 0.7672, 0.9055], ["Al", 0.1462, 0.831, 0.712], ["O", 0.7451, 0.3158, 0.0616], ["Al", 0.7375, 0.7287, 0.2548], ["O", 0.6838, 0.9046, 0.7219], ["Al", 0.0539, 0.2818, 0.5386], ["O", 0.3893, 0.2175, 0.3337], ["O", 0.9743, 0.1481, 0.8434], ["O", 0.8259, 0.0288, 0.3666], ["O", 0.6714, 0.6198, 0.1644], ["Er", 0.6647, 0.0009, 0.2736], ["O", 0.8404, 0.5265, 0.3548], ["O", 0.9225, 0.9143, 0.5507], ["Er", 0.9753, 0.1138, 0.2708], ["O", 0.1445, 0.1765, 0.1958], ["O", 0.0072, 0.602, 0.8768], ["O", 0.0814, 0.5861, 0.2199], ["O", 0.7933, 0.7507, 0.8644], ["Er", 0.395, 0.5979, 0.6608], ["O", 0.2878, 0.5276, 0.4999], ["O", 0.2433, 0.4559, 0.8286], ["Al", 0.5853, 0.4183, 0.6027], ["O", 0.745, 0.1228, 0.5894], ["O", 0.2263, 0.7062, 0.7706], ["Al", 0.4308, 0.0783, 0.3843], ["O", 0.4308, 0.1034, 0.7413], ["O", 0.3519, 0.9933, 0.4892], ["O", 0.1976, 0.6155, 0.0215], ["Er", 0.3114, 0.4495, 0.0204], ["O", 0.6218, 0.0785, 0.0852], ["Er", 0.8131, 0.2348, 0.7462], ["Er", 0.8308, 0.7897, 0.6696], ["O", 0.7561, 0.859, 0.1618]]}, "structure_after_r2scan": {"lattice_angstrom": [[11.047, -0.063, -0.309], [-0.063, 11.406, 0.125], [-0.309, 0.125, 11.196]], "sites_fractional": [["Al", 0.2729, 0.0458, 0.8271], ["O", 0.4335, 0.3209, 0.9749], ["O", 0.4717, 0.4113, 0.6779], ["Er", 0.6155, 0.6557, 0.9489], ["O", 0.1469, 0.3308, 0.0219], ["Er", 0.7075, 0.9293, 0.9036], ["O", 0.5601, 0.8345, 0.9738], ["O", 0.1222, 0.0452, 0.0292], ["Er", 0.2078, 0.0671, 0.5628], ["O", 0.9307, 0.2844, 0.2754], ["O", 0.6613, 0.7583, 0.3824], ["O", 0.3475, 0.9333, 0.9006], ["O", 0.4562, 0.6168, 0.306], ["Er", 0.0898, 0.3715, 0.2134], ["O", 0.2884, 0.448, 0.2171], ["Al", 0.8316, 0.5153, 0.7933], ["Er", 0.4991, 0.2381, 0.1492], ["Er", 0.2746, 0.6625, 0.2101], ["Er", 0.3688, 0.2909, 0.7799], ["O", 0.8328, 0.6142, 0.6642], ["Er", 0.4022, 0.4185, 0.3728], ["O", 0.5947, 0.0586, 0.4581], ["O", 0.8962, 0.3717, 0.8634], ["Er", 0.5426, 0.0446, 0.6419], ["O", 0.1561, 0.0094, 0.3785], ["Al", 0.9743, 0.0541, 0.9691], ["O", 0.9527, 0.7181, 0.0515], ["Al", 0.7391, 0.1641, 0.0305], ["O", 0.2324, 0.1829, 0.8828], ["Er", 0.4561, 0.958, 0.0671], ["O", 0.0534, 0.649, 0.4409], ["O", 0.3182, 0.8234, 0.1105], ["Er", 0.8719, 0.4741, 0.5451], ["Al", 0.8277, 0.4098, 0.9963], ["Er", 0.2214, 0.9694, 0.2026], ["O", 0.9043, 0.9114, 0.9695], ["Al", 0.5407, 0.673, 0.4327], ["Al", 0.9108, 0.8434, 0.1315], ["O", 0.1949, 0.2539, 0.6413], ["O", 0.0796, 0.4026, 0.4412], ["O", 0.708, 0.358, 0.4698], ["O", 0.5489, 0.4132, 0.2318], ["Al", 0.6783, 0.1997, 0.4738], ["O", 0.4656, 0.6524, 0.8203], ["O", 0.4409, 0.747, 0.5232], ["Er", 0.078, 0.2987, 0.819], ["Al", 0.3208, 0.8398, 0.4742], ["O", 0.0291, 0.145, 0.493], ["O", 0.6784, 0.1959, 0.3072], ["O", 0.881, 0.1097, 0.0827], ["Al", 0.5331, 0.56, 0.1859], ["Al", 0.9688, 0.6078, 0.3115], ["O", 0.1601, 0.9853, 0.7317], ["Al", 0.1391, 0.5332, 0.5084], ["O", 0.9431, 0.4629, 0.0916], ["O", 0.9549, 0.3201, 0.6424], ["Al", 0.0348, 0.5876, 0.0492], ["O", 0.0731, 0.5301, 0.6468], ["O", 0.4402, 0.5989, 0.06], ["O", 0.7444, 0.5217, 0.921], ["O", 0.9842, 0.8095, 0.7665], ["Er", 0.7608, 0.368, 0.2713], ["Al", 0.9047, 0.0468, 0.5092], ["O", 0.7402, 0.416, 0.695], ["O", 0.2468, 0.8011, 0.3369], ["O", 0.7096, 0.1264, 0.8795], ["Er", 0.0481, 0.8445, 0.3995], ["O", 0.0312, 0.9147, 0.2064], ["Er", 0.3374, 0.7445, 0.9274], ["Al", 0.2052, 0.1814, 0.0487], ["O", 0.3483, 0.1167, 0.0987], ["O", 0.5984, 0.2297, 0.6156], ["O", 0.1914, 0.8438, 0.5607], ["O", 0.4673, 0.9846, 0.2647], ["O", 0.8972, 0.7413, 0.2758], ["Al", 0.1256, 0.5777, 0.7877], ["O", 0.5589, 0.5389, 0.5181], ["Al", 0.9267, 0.757, 0.8994], ["Al", 0.1233, 0.8378, 0.7016], ["O", 0.7307, 0.3122, 0.0706], ["Al", 0.7368, 0.7356, 0.2519], ["O", 0.6757, 0.9258, 0.7125], ["Al", 0.0664, 0.2856, 0.5455], ["O", 0.4198, 0.2245, 0.354], ["O", 0.9625, 0.144, 0.8403], ["O", 0.8593, 0.0076, 0.3629], ["O", 0.671, 0.6275, 0.1584], ["Er", 0.6786, 0.0052, 0.281], ["O", 0.8507, 0.5192, 0.3542], ["O", 0.9467, 0.9041, 0.5573], ["Er", 0.9924, 0.111, 0.265], ["O", 0.1562, 0.1907, 0.2048], ["O", 0.9884, 0.5926, 0.8732], ["O", 0.0849, 0.5841, 0.2144], ["O", 0.7698, 0.7528, 0.8554], ["Er", 0.4117, 0.5872, 0.6487], ["O", 0.2936, 0.5274, 0.4946], ["O", 0.2307, 0.456, 0.8219], ["Al", 0.6088, 0.396, 0.6005], ["O", 0.7965, 0.1304, 0.5699], ["O", 0.2056, 0.7142, 0.772], ["Al", 0.4484, 0.0751, 0.3848], ["O", 0.3808, 0.1056, 0.7239], ["O", 0.3789, 0.9899, 0.5002], ["O", 0.1918, 0.6163, 0.0147], ["Er", 0.305, 0.4517, 0.0125], ["O", 0.617, 0.0869, 0.0958], ["Er", 0.8029, 0.2284, 0.7389], ["Er", 0.8134, 0.8007, 0.6586], ["O", 0.7512, 0.8669, 0.1596]]}, "run_times": ["r²SCAN and HSE06 on the channel in our DFT code, 2 runs (3 to 12 atoms): 17 to 235 s each on 16 vCPUs (AMD EPYC, Intel Xeon).", "melt, quench and vibrations of the glass with PET-MAD, 6 runs (110 atoms): 2,322 to 3,211 s each on 4 vCPUs (AMD EPYC).", "r²SCAN relaxation of the glass in our DFT code, 6 runs (110 atoms): 105 to 1,560 s each on 16 vCPUs (AMD EPYC, Intel Xeon).", "levels of the glass in our DFT code, once with HSE06 and twice with dielectric-dependent PBE0, 6 runs (110 atoms): 203 to 401 s each on 16 vCPUs (AMD EPYC, Intel Xeon).", "melt and quench of the film with PET-MAD, 16 runs (162 atoms): 2,057 to 3,717 s each on 4 vCPUs (AMD EPYC).", "relaxation of the sheet on the film with PET-MAD and D3, 16 runs (198 atoms): 492 to 860 s each on 4 vCPUs (AMD EPYC, Intel Xeon).", "r²SCAN+rVV10 relaxation of the stack in our DFT code, 15 runs (198 atoms): 114 to 372 s each on 16 vCPUs (AMD EPYC, Intel Xeon).", "r²SCAN+rVV10 relaxation of the stack in our DFT code, with no result as it stopped with an error, 2 runs: 229 to 234 s each on 16 vCPUs (AMD EPYC)."]}